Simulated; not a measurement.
{"defect": "a vacancy of O", "place": "1.4 Å from the electrode's outer plane at interface 2", "stack": "orthorhombic Hf₀.₅Zr₀.₅O₂ between TiN(111) electrodes", "series": ["A vacancy of O (3-fold in the interior), in a stack of orthorhombic Hf₀.₅Zr₀.₅O₂ between TiN(111) electrodes, by its depth", "A vacancy of O at the interface, for orthorhombic Hf₀.₅Zr₀.₅O₂ between electrodes, by the electrode", "A vacancy of O (4-fold in the interior), in a stack of orthorhombic Hf₀.₅Zr₀.₅O₂ between TiN(111) electrodes, by its depth"], "model": "The clean cell has 356 atoms and an area of 160 Å², with sides of 15.2 and 10.5 Å. It repeats the electrode and the oxide with no vacuum, so it's a shorted capacitor with two interfaces, whose outer planes of metal are 17.9 Å apart. The electrode is 7 atomic planes of rock-salt TiN(111), ending in Ti. It's strained by +1.6% and +1.3% in the plane, to fit the oxide, which has r²SCAN's lattice. The oxide has its exact formula, with no further oxygen for the electrode. Its interior is polarised across the layers, from interface 2 towards interface 1, and its planes of Hf and Zr alternate. From interface 1 to 2, its planes of 12 cations have 12, 24, 24, 24, 24, 24 and 12 O atoms before, between and after them. The learned potential PET-MAD annealed its faces from 2200 K, with springs that kept the electrode whole and the layers from mixing. r²SCAN took the lowest of 3 such stacks, tried 28 local disturbances on it (none of the last round lowered it by over 0.06 eV), and relaxed its atoms and period. It is one model, and a real interface has many structures.", "method": "Plane-wave PAW DFT, with waves that fade out about a cutoff of 510 eV and end at 561, a shifted 2×2×1 k-mesh and 0.2 eV of Gaussian smearing, extrapolated to none. The meta-GGA r²SCAN relaxed all the atoms. The screened hybrid HSE06, the meta-GGA LAK and the GGA PBEsol are single points on its structures. Each functional's last run had a search for lower electronic states, and a free spin unless a note says otherwise. A hybrid gives the oxide the widest gap of these, and is the least suited to the metal. The learned potential PET-MAD relaxed 10 starts at this site. r²SCAN relaxed 2 of the resulting forms. Before r²SCAN's lowest form was chosen, another learned potential relaxed 64 distortions of the best so far, and r²SCAN relaxed 1 of the new forms that it gave. The lattice is the clean stack's. Every formation energy includes r²SCAN's step to a 4×4×1 mesh, which is −0.00 eV. The oxide's band edges are its bulk's in the same functional, lined up by the potential at its inner atoms. The cell is neutral, so any charge on the defect comes from the electrodes, whose Fermi level sets it. Every value is for this cell's 6.3 × 10¹³ defects per cm², with no correction to a lone defect. Inside the oxide that density favours smaller charges, lowers a positive defect's levels and raises a negative one's. No value has vibrations or temperature.", "known_errors": "Against 10 measured barriers for electrons, in stacks with stoichiometric interfaces, HSE06 was 1.34 eV off on average (42% of their size), mostly too low. That failed our check, as it did no better between like cases than predicting no change. Against 8 measured barriers for electrons, in stacks with oxidised interfaces, HSE06 was 0.80 eV off on average (25% of their size), mostly too low. That failed our check, as it did no better between like cases than predicting no change. A defect's shift of the barrier had the measured sign in 9 of 9 cases in HSE06, as a median over sites, though 7 of those medians were under 0.1 eV. No formation energy or size of a shift was checked. Where this model's barriers differ from a real gate's, a defect inside the oxide can take another charge there, and its energy differs by about its charge times that. In r²SCAN, doubling the cell's area (at one k-point) lowered the formation energies of charged defects inside the oxide by 0.07 to 0.21 eV in HfO₂ (four cases, averaging 3.5% of their mean size) and by 0.4 to 0.5 eV in SiO₂ (three, 23%). It moved two in amorphous Al₂O₃ by −0.1 and +0.7 eV, the second of which had rebuilt the small cell's glass, and two at an interface by up to 0.06 eV. A harder search, from other random starts, agreed within 0.02 eV in 22 of 23 sampled cases, and lowered one O vacancy in a glass by 1.4 eV (23%). Both used only PET-MAD. Further starts from another learned potential lowered 5 of 50 cases by over 0.1 eV, by a median of 0.4 eV (19%) and up to 4.8, and the method says whether this case had those. No search annealed, so a lower form can still be missed, above all in a glass.", "notes": ["In HSE06, LAK, r²SCAN and PBEsol the oxide's inner atoms hold a little charge at the Fermi level, in the tails of the electrode's states or in states of their own.", "With a free spin HSE06 makes a false magnet of this electrode (0.10 μB on its average atom), so its values here have no spin.", "In LAK and r²SCAN the spins of far atoms differ from the clean stack's, which adds noise to that energy."], "conventions": "A formation energy exchanges atoms with O₂ molecules. Edges and peaks count from the Fermi level, and the near atoms' places from the defect, with z rising through the oxide from interface 1 to 2. The barrier runs from the Fermi level to the oxide's conduction edge. The bands' shift fades towards a far electrode because the two are shorted. The barrier's shift follows that of the bands back to the nearer interface, and a positive one raises the electrode's effective work function. A peak is one in the density of Kohn–Sham states on the oxide's atoms near the defect, between −5 and +2.8 eV, and isn't a charge transition level. An orbital of both spins that lay wholly on those atoms would count as two states. The energy of moving this site's O atom elsewhere is the vacancy's formation energy plus that of the O in its new place, in a separate cell with r²SCAN's structure, so the two don't interact. A negative scavenging energy means that the electrode's interior would take it. An O that is added at the interface often takes another's site and pushes that one along it or into the oxide, so its energy depends on this model's structure.", "the_site_in_the_clean_stack_in_r²SCAN": [{"atom": "O355", "bonds_angstrom": ["Ti 2.08", "Hf 2.16", "Ti 2.19", "Ti 2.33", "Hf 2.43"], "bader_charge": -1.45}], "formation_energy_eV": {"HSE06": 5.11, "LAK": 5.28, "r²SCAN": 5.38, "PBEsol": 5.22}, "scavenging_energies_eV": {"between the electrode's inner atoms": {"HSE06": 6.39, "LAK": 6.78, "r²SCAN": 6.53, "PBEsol": 6.32}, "in a vacancy of N that the electrode already has": {"HSE06": 0.73, "LAK": 0.52, "r²SCAN": 0.52, "PBEsol": 0.68}}, "moving_its_O_to_the_nearer_interface_eV": {"HSE06": -0.38, "LAK": -0.51, "r²SCAN": -0.45, "PBEsol": -0.22}, "electron_barrier_of_the_clean_interface_eV": {"HSE06": 0.77, "LAK": 0.54, "r²SCAN": 0.55, "PBEsol": 0.43}, "shift_of_that_barrier_eV": {"HSE06": 0.02, "LAK": 0.01, "r²SCAN": 0.01, "PBEsol": 0.02}, "agreement_of_the_functionals": {"formation_energy": "the same sign in all, with a spread of 0.27 eV, or 5% of its mean size", "shift_of_the_barrier": "within 0.02 eV of zero in all, with a spread of 0.01 eV"}, "relaxed_structure": {"r²SCAN": {"bonds_angstrom": {"Ti1": {"N39": 2.07, "N23": 2.09, "N22": 2.13, "O352": 2.16, "Hf341": 3.43}, "Hf339": {"O326": 2.05, "O325": 2.13, "O319": 2.13, "O315": 2.22, "O352": 2.43, "Ti17": 3.02}, "Ti20": {"N22": 2.07, "N40": 2.08, "N38": 2.1, "O354": 2.13}, "Ti17": {"N38": 2.06, "N35": 2.06, "N39": 2.11, "Hf339": 3.02, "Hf337": 3.57}, "Hf341": {"O329": 2.01, "O319": 2.13, "O317": 2.13, "O332": 2.15, "O354": 2.2, "Ti1": 3.43}}, "distances_across_the_vacancy_angstrom": {"Ti20–Ti17": {"now": 3.05, "clean": 2.94}, "Hf339–Ti17": {"now": 3.02, "clean": 3.01}, "Ti1–Ti17": {"now": 3.03, "clean": 3.01}, "Ti1–Ti20": {"now": 3.05, "clean": 3.06}, "Ti1–Hf341": {"now": 3.43, "clean": 3.34}, "Ti1–Hf339": {"now": 3.23, "clean": 3.34}}, "largest_move_of_a_host_atom_angstrom": {"within 5 Å": 0.12, "beyond": 0.08}, "near_atoms_angstrom": {"Ti1": [1.21, 0.93, 1.32], "Hf339": [-0.53, 1.58, -1.32], "Ti20": [-0.25, -1.75, 1.32], "Ti17": [-1.82, 0.88, 1.32], "Hf341": [1.84, -1.08, -1.38], "O319": [0.89, 0.48, -2.47], "O325": [-1.57, -0.04, -2.23], "N22": [1.22, -0.86, 2.48], "O354": [1.14, -2.66, -0.01], "O352": [1.19, 2.65, 0.02], "N39": [-0.29, 1.77, 2.47], "N38": [-1.79, -0.86, 2.44], "O317": [0.44, -2.14, -2.58], "Ti4": [2.7, -1.77, 1.41], "Hf337": [-3.09, -1.03, -1.43], "Ti60": [-0.28, 0.01, 3.65], "Ti18": [-0.25, 3.54, 1.32], "O326": [-2.07, 2.55, -2.27], "O329": [3.47, -0.17, -2.12], "O315": [0.45, 3.14, -2.56], "N23": [2.73, 1.75, 2.51], "N40": [-0.26, -3.47, 2.49], "N35": [-3.32, 1.78, 2.41], "O332": [2.91, -2.75, -2.21]}}}, "other_minima_without_the_electronic_search": {"r²SCAN": [{"eV_higher": 0.16}]}, "electrons": {"HSE06": {"oxide_edges_nearest_the_defect_in_the_clean_stack_eV": {"valence": -4.8, "conduction": 0.77}, "those_edges_as_the_layer_of_defects_shifts_them_eV": {"valence": -4.78, "conduction": 0.79}, "peaks_that_it_adds_in_that_gap": "none found", "bader_electrons_gained_by_the_electrode": 0.72, "bader_charges": {"Ti1": 1.24, "Hf339": 1.85, "Ti20": 1.4, "Ti17": 1.18, "Hf341": 2.05}, "their_changes_from_the_clean_stack": {"Ti1": -0.35, "Hf339": -0.38, "Ti20": -0.18, "Ti17": -0.15, "Hf341": -0.27}, "shift_of_the_oxide's_bands_eV_by_distance_from_that_interface": {"4 Å": 0.02, "6 Å": 0.02, "9 Å": 0.01, "11 Å": 0.01, "14 Å": 0.0}}, "LAK": {"oxide_edges_nearest_the_defect_in_the_clean_stack_eV": {"valence": -4.04, "conduction": 0.54}, "those_edges_as_the_layer_of_defects_shifts_them_eV": {"valence": -4.03, "conduction": 0.55}, "peaks_that_it_adds_in_that_gap": [{"eV": -2.36, "state": "filled", "states_on_the_near_atoms": 0.4, "mostly_on": ["Hf339", "Hf341", "Hf337", "O325"]}], "bader_electrons_gained_by_the_electrode": 0.7, "bader_charges": {"Ti1": 1.25, "Hf339": 1.82, "Ti20": 1.44, "Ti17": 1.23, "Hf341": 2.0}, "their_changes_from_the_clean_stack": {"Ti1": -0.37, "Hf339": -0.37, "Ti20": -0.17, "Ti17": -0.15, "Hf341": -0.28}, "spin_on_the_near_atoms_muB": 0.43, "shift_of_the_oxide's_bands_eV_by_distance_from_that_interface": {"4 Å": 0.01, "6 Å": 0.01, "9 Å": 0.01, "11 Å": 0.0, "14 Å": 0.0}}, "r²SCAN": {"oxide_edges_nearest_the_defect_in_the_clean_stack_eV": {"valence": -3.9, "conduction": 0.55}, "those_edges_as_the_layer_of_defects_shifts_them_eV": {"valence": -3.89, "conduction": 0.56}, "peaks_that_it_adds_in_that_gap": "none found", "bader_electrons_gained_by_the_electrode": 0.71, "bader_charges": {"Ti1": 1.22, "Hf339": 1.81, "Ti20": 1.36, "Ti17": 1.15, "Hf341": 1.99}, "their_changes_from_the_clean_stack": {"Ti1": -0.34, "Hf339": -0.37, "Ti20": -0.18, "Ti17": -0.16, "Hf341": -0.27}, "spin_on_the_near_atoms_muB": 0.76, "shift_of_the_oxide's_bands_eV_by_distance_from_that_interface": {"4 Å": 0.01, "6 Å": 0.01, "9 Å": 0.01, "11 Å": 0.0, "14 Å": 0.0}}, "PBEsol": {"oxide_edges_nearest_the_defect_in_the_clean_stack_eV": {"valence": -3.45, "conduction": 0.43}, "those_edges_as_the_layer_of_defects_shifts_them_eV": {"valence": -3.44, "conduction": 0.44}, "peaks_that_it_adds_in_that_gap": [{"eV": -1.83, "state": "filled", "states_on_the_near_atoms": 0.4, "mostly_on": ["Hf341", "Hf339", "Hf337", "O325"]}], "bader_electrons_gained_by_the_electrode": 0.66, "bader_charges": {"Ti1": 1.17, "Hf339": 1.74, "Ti20": 1.27, "Ti17": 1.06, "Hf341": 1.94}, "their_changes_from_the_clean_stack": {"Ti1": -0.3, "Hf339": -0.37, "Ti20": -0.18, "Ti17": -0.16, "Hf341": -0.25}, "spin_on_the_near_atoms_muB": 0.0, "shift_of_the_oxide's_bands_eV_by_distance_from_that_interface": {"4 Å": 0.01, "6 Å": 0.01, "9 Å": 0.01, "11 Å": 0.0, "14 Å": 0.0}}}, "run_times": ["search of the defect's forms with the learned potential PET-MAD, 5 runs (355 to 357 atoms): 161 to 655 s each on 16 vCPUs (AMD EPYC, Intel Xeon).", "relaxation with r²SCAN (356 atoms): 15 s on one H200.", "single point with r²SCAN, 6 runs (355 to 357 atoms): 1,518 to 3,450 s each on 32 vCPUs (AMD EPYC, Intel Xeon).", "relaxation with r²SCAN, 18 runs (355 to 357 atoms): 1,520 to 5,682 s each on 32 vCPUs (AMD EPYC, Intel Xeon).", "relaxations with a learned potential, and not DFT, 5 runs (355 to 357 atoms): 7 to 12 s each on one shared H100.", "single point with r²SCAN, 6 runs (355 to 357 atoms): 122 to 243 s each on one H200.", "single point with HSE06, 7 runs (355 to 357 atoms): 126 to 2,699 s each on one H200.", "single point with LAK, 6 runs (355 to 357 atoms): 4,513 to 8,425 s each on 32 vCPUs (AMD EPYC, Intel Xeon).", "single point with PBEsol, 6 runs (355 to 357 atoms): 561 to 2,177 s each on 32 vCPUs (AMD EPYC, Intel Xeon).", "survey of an interstitial's places with the learned potential PET-MAD, 2 runs (357 atoms): 320 to 595 s each on 16 vCPUs (AMD EPYC)."]}